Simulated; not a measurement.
{"formula": "TiBi", "space_group": "P6_3/mmc", "property": "optical response and colour of a metal", "method": {"name": "r²SCAN", "program": "dft", "known_error": "In our tests on 21 metals, its reflectance near 633 nm missed the measured one by 4 percentage points in the median, but by 19 to 28 in copper, TiN and AuAl₂, and in an earlier test by 38 in VN."}, "notes": ["The spectrum is that of independent particles, without local fields or spin–orbit coupling. The free electrons' damping isn't calculated, but taken as 0.1 eV. The transitions between bands are smeared by 0.1 eV, and their lifetimes, which would smooth peaks and dips, are left out.", "A reflectance is a flat surface's at normal incidence, and the colour is that of its mirror reflection in daylight. They and ε are means over polarisations. The film is free-standing and has that mean ε, and the sunlight is AM1.5G. The sphere is far smaller than the wavelength, and a value for a range is a mean over photon energy. The dip is the lowest clear local minimum from 390 to 750 nm, and its place is only rough.", "These are the figures of the magnetic order that is given, and can change much with that order. The plasma energy and colour can be far off if the moments are false. Its magnetic order, with its orbitals, has less symmetry than the structure, and so adds to any difference between polarisations. Domains, or warmth, would average that part out.", "The lowest plasmon is taken as the first energy at which ε₁ rises through zero with an ε₂ under 2, or under 5 if that zero is sharp. The strongest peak of energy loss can lie far higher. Over 8 eV ε₁ often grazes zero, so the plasmon can be many eV wide, and another zero could have counted. Its energy hasn't been tested against measurement.", "The remaining notes are on the crystal's structure and ground state.", "r²SCAN can give a metal moments that are too large, or that the real one lacks, and can choose the wrong order."], "values": {"unscreened_plasma_energy_of_free_electrons_eV": 1.6, "polarisation_of_plasmon_and_onset": "along c", "lowest_plasmon_eV": 16.62, "interband_onset_eV": null, "reflectance_percent": {"450 nm": 45, "550 nm": 48, "633 nm": 47, "650 nm": 47}, "permittivity_at_633_nm": {"ε1": 8.8, "ε2": 18}, "dip_in_reflectance": {"wavelength_nm": 480, "reflectance_percent": 44}, "interband_ε2": {"0.5 eV": 37, "0.75 eV": 32, "1 eV": 25, "1.25 eV": 21, "1.5 eV": 16, "2 eV": 18, "3 eV": 16, "5 eV": 11}, "colour_CIELAB": {"L*": 74, "a*": -1, "b*": 3, "C*": 3}, "sunlight_absorbed_by_an_opaque_piece_percent": 51, "daylight_through_a_10_nm_film_percent": 25, "width_of_hyperbolic_range_eV": null, "absorption_of_a_small_sphere_in_water_um2_per_um3": {"400 to 700 nm": 12, "700 to 1350 nm": 5.2}, "mean_interband_ε2_from_800_to_2500_nm": 26}, "structure": {"cell": {"a": 4.19, "c": 6.307}, "sites": [["Ti", "2a", 0, 0, 0], ["Bi", "2c", "1/3", "2/3", 0.25]], "relaxed_in": "r²SCAN", "starting_structure": "a calculated one from the Open Quantum Materials Database"}, "ground_state": {"method": "r²SCAN", "program": "dft", "energy_above_hull_meV_per_atom": 22, "magnetic_order": "antiferromagnetic"}, "notes_on_the_results": {"notes": ["The free electrons' plasma energy is 1.60 eV (1.3 across c and 2.0 along c). The plasmon is given for light polarised along c, where the crystal conducts best. That polarisation's ε₁ first rises through zero at 0.12 eV, but with an ε₂ of 271 that is too damped to count as a plasmon. The lowest zero that is sharp, or has little loss, is the plasmon at 16.62 eV.", "Up to 8 eV, the mean ε₂ of the transitions between bands has a local peak of 5.6 at 7.6 eV. For light polarised along c, the ε₂ of the transitions between bands is already over 1 at 0.3 eV, the lowest energy that is looked at, so no onset is given. A clear window, in which it stays under 1 just above the plasmon, is looked for only where the plasmon lies under 5 eV.", "At 633 nm, depending on the polarisation, it reflects 45% across c and 50% along c, a contrast of 6 points by the unrounded values.", "The absorption of a small sphere of it in water has no strong, clear peak between 0.5 and 5 eV, but rises to 47 μm² per μm³ by 5 eV. The sphere's plasmon needs ε₁ near −3.5 and a small ε₂.", "From 3.82 eV to 4.32 eV, ε₁ is negative for one polarisation and positive for another, and that is the widest of several such stretches. But to count as hyperbolic it has to be larger in size than ε₂ in both, and no such range is 0.05 eV wide. Within that stretch it comes nearest at 4.07 eV, where ε is −1.5 + 13i across c and 1.6 + 11i along c.", "The order of its spins splits polarisations that the structure makes alike, so its contrast between polarisations and any hyperbolic range may owe something to that order, and aren't given as values."]}, "run_times": {"this_property": ["r²SCAN single point with independent-particle optics (8 atoms, 1,408 k-points, 129 bands, k·p interpolation between the k-points, spin-polarised): 2.1 min on 16 vCPUs (AMD EPYC)."]}}